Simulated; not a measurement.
{"formula": "ZrTe4", "space_group": "P4/mcc", "property": "Bader charges", "method": {"name": "r²SCAN+rVV10, with Bader's analysis of the density", "program": "our DFT code", "known_error": "In our tests on over 100 crystals, our DFT code's and VASP's mean charges of an element differed by 0.01 e in the median, and by about 0.3 e at most, in perchlorates, where our DFT code's match a calculation with all the electrons."}, "notes": ["A Bader charge is not an oxidation state: in a salt it's usually smaller, and in an alloy it also counts how the atoms share the space.", "Our own script averages the atoms' charges, and gives any maximum of the density on a bond between two like atoms of a non-metal or metalloid to those atoms.", "Electrons between the atoms, as in an electride, count as an atom's unless the density has a maximum there.", "The values leave out spin–orbit coupling."], "values": {"mean_charges_e": {"Zr": 1.67, "Te": -0.42}, "mean_basin_volumes_Å3": {"Zr": 14.7, "Te": 35.6}}, "structure": {"cell": {"a": 6.582, "c": 7.273}, "sites": [["Zr", "2a", 0, 0, 0.25], ["Te", "8m", 0.141, 0.3336, 0]], "relaxed_in": "r²SCAN+rVV10", "starting_structure": "a calculated one, made by putting other elements into a structure from the Materials Project or the Crystallography Open Database and relaxing it with the learned potential PET-OMat"}, "ground_state": {"method": "r²SCAN+rVV10", "program": "our DFT code", "energy_above_hull_meV_per_atom": 19, "magnetic_order": "none"}, "run_times": {"this_property": ["Our DFT code, r²SCAN+rVV10 single point with Bader charges (10 atoms, 288 k-points): 33 s on 4 vCPUs (Intel Xeon)."]}}